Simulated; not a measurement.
{"title": "SiCl₂* → SiCl* + Cl*, bridging neighbouring atoms of two dimers in one row (Si and Si) on Si₀.₅Ge₀.₅(001)-2×1, strained to the lattice of Si (−2.0%)", "sort": "decomposition of an adsorbed fragment", "process": "epitaxy on Si₀.₅Ge₀.₅ from the vapour, or its doping, pretreatment or contamination", "equation": "SiCl₂* → SiCl* + Cl*", "surface": "Si₀.₅Ge₀.₅(001)-2×1, strained to the lattice of Si (−2.0%): rows of dimers, eight to a cell. It is clean but for the reacting site. The site is neighbouring atoms of two dimers in one row (Si and Si), which the group bridges. In the equation, * marks a group on the surface.", "series": [{"series": "decomposition of an adsorbed fragment, as the reaction changes (crystal: Si₀.₅Ge₀.₅; face: (001)-2×1; cover of the other sites: none; strain: that of growth on Si; bridging neighbouring atoms of two dimers in one row (Si and Si))", "what_changes": "the reaction", "here": "SiCl₂* → SiCl* + Cl*"}, {"series": "decomposition of an adsorbed fragment, as the crystal changes (reaction: SiCl₂* → SiCl* + Cl*; face: (001)-2×1; cover of the other sites: none; strain: that of growth on Si; bridging neighbouring atoms of two dimers in one row (Si and Si))", "what_changes": "the crystal", "here": "Si₀.₅Ge₀.₅"}, {"series": "decomposition of an adsorbed fragment, as the site changes (reaction: SiCl₂* → SiCl* + Cl*; crystal: Si₀.₅Ge₀.₅; face: (001)-2×1; cover of the other sites: none; strain: that of growth on Si)", "what_changes": "the site", "here": "bridging neighbouring atoms of two dimers in one row (Si and Si)"}], "method": {"slab": "The slab has 7 atomic layers, and was built, before its strain, at the weighted mean of the r²SCAN+rVV10 lattice constants of Si and Ge. Its atoms are in one fixed random arrangement, apart from the site's, and other arrangements would give other values. Its lowest two layers are held, as is the underside's ending of H. The top's reconstruction and cover were chosen, and weren't tested against others. For this record DFT relaxed all but the 64 held atoms of the slab's 147 (Ge₅₆Si₅₇H₃₂Cl₂), in a periodic cell of 15.37 by 15.37 Å at 90° (2.36 nm²) that is 25 Å high.", "dft": "Plane-wave PAW DFT in our DFT code, with a cutoff of 510 eV (around which the plane waves fade out), the single k-point (0.25, 0.25), Gaussian smearing of 0.02 eV and a dipole correction. Structures were converged on r²SCAN+rVV10's own forces, to 0.03 eV/Å unless a doubt says otherwise, by our optimiser, in which a learned potential only chooses the next point. Each energy is then a single point with a search for lower electronic states, magnetic ones included. The values in HSE06-D3(BJ), rev-vdW-DF2 and RPBE are such single points on r²SCAN+rVV10's structures, and not those methods' own minima or saddles. RPBE has no dispersion term, so can put a state that dispersion binds, as it does a large adsorbed molecule, far too high.", "search": "Paths were searched with the potential PET-MAD (PET-MAD-S 1.6, learned from r²SCAN without spin), with D3(BJ) added. From 4 choices of reacting atoms it relaxed 95 poses with the bonds half made, tried to climb from 6 of them to saddles, and drove the bonds from 10 other starts, and found 16 paths, repeats included. The choices were of these sorts: the group's Cl moves to a surface Ge atom that is bonded to its site; the group's Cl moves to a surface Ge atom that is three or more bonds from its site; the group's Cl moves to a surface Si atom that is three or more bonds from its site. 4 of the lowest paths were then tried in DFT. The record gives one that runs downhill from the gas if there is one, and otherwise the lowest, preferring those without side reactions. Each saddle has a negative curvature in DFT, and was followed down on both sides. A lower path, or another reaction altogether, may exist.", "zero_point_terms": "They are harmonic, from the vibrations of 8 atoms at and around the reacting bonds, with all the others held. Each is for r²SCAN+rVV10's own states, and needn't suit a method whose value is between others.", "warnings": "The optimiser's points go through the program's interface for dynamics, which can warn of a trajectory's energy whenever the search jumps to an unrelated structure. A real change of electronic state at a given structure shows against its single point, and is then listed as a doubt."}, "known_errors": ["This sort of step missed our check against measurements. Against a barrier that we estimated from the measured lifetime of SiH₃ on Si(001) and an assumed prefactor, with zero-point terms added and the lowest of our mechanisms, r²SCAN+rVV10 was 0.34 eV too low (36% of its size). On the same structures the error was 0.34 eV (37%) in HSE06-D3(BJ), 0.53 eV (56%) in rev-vdW-DF2, 0.40 eV (43%) in RPBE.", "In 94 random steps of this kind, a second search with two to four times the tries found a path more than 0.1 eV lower, or one with no barrier, in 6, where barriers averaged 1.0 eV. Six slower ones hadn't ended, and neither search can find a mechanism that wasn't among its routes.", "On our structures, mostly of non-metals, VASP's single points repeated 133 of r²SCAN+rVV10's barriers to 0.008 eV on average (1% of their mean size), and 159 reaction energies to 0.012 eV (1%). A finer k-mesh moved such values by under 0.01 eV on average (under 1%), and by 0.17 eV at most.", "Energies are electronic ones, extrapolated to no smearing, with no zero-point, thermal or entropy terms and no spin–orbit coupling. They hold for this slab and coverage, and the slab's size wasn't varied for this case."], "doubts": ["Some of these results are doubtful; see the notes after them."], "reacting_bonds": {"site_and_mechanism": "the group's Cl moves to a surface Ge atom that is bonded to its site", "bonds_to_form": ["Cl147–Ge12"], "bonds_to_break": ["Si145–Cl147"]}, "outcome": "One saddle was found on the path.", "values": [{"quantity": "barrier", "definition": "The energy of the saddle less that of the surface before the step.", "eV": {"r²SCAN+rVV10": 0.72, "HSE06-D3(BJ)": 0.75, "rev-vdW-DF2": 0.66, "RPBE": 0.65}, "agreement": "The slab's 3 methods with dispersion span 0.09 eV, or 12% of r²SCAN+rVV10's value.", "zero_point_term_to_add_eV": {"r²SCAN+rVV10": -0.02}}, {"quantity": "reverse barrier", "definition": "The energy of the saddle less that of the path's end.", "eV": {"r²SCAN+rVV10": 0.54, "HSE06-D3(BJ)": 0.55, "rev-vdW-DF2": 0.43, "RPBE": 0.32}, "agreement": "The slab's 3 methods with dispersion span 0.12 eV, or 22% of r²SCAN+rVV10's value.", "zero_point_term_to_add_eV": {"r²SCAN+rVV10": -0.01}}, {"quantity": "reaction energy", "definition": "The energy of the path's end less that of the surface before the step. It's negative where the step releases energy. The product is the minimum in which this path ends, and may not be the lowest.", "eV": {"r²SCAN+rVV10": 0.17, "HSE06-D3(BJ)": 0.21, "rev-vdW-DF2": 0.22, "RPBE": 0.33}, "agreement": "The slab's 3 methods with dispersion agree on the sign, and span 0.05 eV, or 29% of r²SCAN+rVV10's value. RPBE, without dispersion, has the same sign as r²SCAN+rVV10.", "zero_point_term_to_add_eV": {"r²SCAN+rVV10": -0.01}}], "rate_constants": {"about": "log₁₀ of rates in s⁻¹ over one saddle at one site, by harmonic transition-state theory. Each takes its method's energies, and r²SCAN+rVV10's quantum vibrations of the atoms that the zero-point terms cover, with those under 50 cm⁻¹ raised to that. The spread is that of the methods with dispersion. It isn't the whole error, since tunnelling, other paths, anharmonic motion and the other atoms' entropy are left out. None is given where a barrier is too low for the theory, or from a molecule that the method binds by under 3kT. They haven't been checked against measurements, and aren't rates of growth or etching.", "tables": [{"of": "From the surface before the step over the saddle.", "rates": [{"celsius": 400, "log10_per_second": {"r²SCAN+rVV10": 7.3, "HSE06-D3(BJ)": 7.1, "rev-vdW-DF2": 7.8, "RPBE": 7.8}, "spread_in_decades": 0.7}, {"celsius": 600, "log10_per_second": {"r²SCAN+rVV10": 8.5, "HSE06-D3(BJ)": 8.3, "rev-vdW-DF2": 8.9, "RPBE": 8.9}, "spread_in_decades": 0.6}, {"celsius": 800, "log10_per_second": {"r²SCAN+rVV10": 9.3, "HSE06-D3(BJ)": 9.2, "rev-vdW-DF2": 9.6, "RPBE": 9.6}, "spread_in_decades": 0.4}, {"celsius": 1000, "log10_per_second": {"r²SCAN+rVV10": 9.8, "HSE06-D3(BJ)": 9.7, "rev-vdW-DF2": 10.1, "RPBE": 10.1}, "spread_in_decades": 0.4}]}, {"of": "Backwards from the path's end over the saddle.", "rates": [{"celsius": 400, "log10_per_second": {"r²SCAN+rVV10": 8.4, "HSE06-D3(BJ)": 8.4, "rev-vdW-DF2": 9.2, "RPBE": 10.1}, "spread_in_decades": 0.8}, {"celsius": 600, "log10_per_second": {"r²SCAN+rVV10": 9.3, "HSE06-D3(BJ)": 9.3, "rev-vdW-DF2": 10.0, "RPBE": 10.6}, "spread_in_decades": 0.7}, {"celsius": 800, "log10_per_second": {"r²SCAN+rVV10": 9.9, "HSE06-D3(BJ)": 9.9, "rev-vdW-DF2": 10.4, "RPBE": 11.0}, "spread_in_decades": 0.5}, {"celsius": 1000, "log10_per_second": {"r²SCAN+rVV10": 10.3, "HSE06-D3(BJ)": 10.3, "rev-vdW-DF2": 10.8, "RPBE": 11.2}, "spread_in_decades": 0.5}]}]}, "notes": ["A separate search over sites and conformers found no product of this equation alone that lies more than 0.05 eV below this path's.", "Some of this surface's bare mixed dimers have Si up, as a row's tilts were started alternating. ", "HSE06-D3(BJ)'s values are less sure, since the program warned of the surface before the step, the path's start, the saddle and the path's end (dispersion reference change)."], "states": {"about": "All of these are r²SCAN+rVV10's, unless a key names another method. An atom's number is its place in the cell, and a bonded neighbour is any atom within about 1.3 times the sum of the covalent radii, which at a saddle can be a mere contact. Energies count from the surface before the step, with any arriving gas far away. An imaginary wavenumber is from DFT's curvature along a direction that the optimiser's model gave, so its size is a lower limit. Bader's charges are left out where their basins were doubtful, and on a slab with covalent bonds between like atoms, where their signs can mislead. Löwdin's are on another scale, and are too positive by the electrons that their orbitals miss, as their mean shows. A slab's gap and edges are those of the whole thin slab at its k-points, surface states and underside included, so they aren't the material's own. Those points omit Γ, so they can overstate even the slab's gap, and serve only to compare states. The dipole is the whole cell's, and is positive where its positive end is on top.", "in_order": [{"state": "the surface before the step", "is": "a minimum", "energy_eV": 0.0, "lengths_Å": {"Cl147–Ge12": 4.74, "Si145–Cl147": 2.06}, "bonded_neighbours_Å": {"Ge12": "Ge24 2.38, Ge28 2.39, Si11 2.41", "Si145": "Cl147 2.06, Cl146 2.07, Si15 2.39, Si11 2.40", "Cl147": "Si145 2.06"}, "loewdin_charges_e": {"Ge12": 0.18, "Si145": 0.69, "Cl147": -0.22, "mean of all atoms": 0.04}, "gap_eV": {"r²SCAN+rVV10": 0.78, "HSE06-D3(BJ)": 1.16}, "band_edges_from_the_vacuum_eV": {"r²SCAN+rVV10": {"highest_filled": -5.35, "lowest_empty": -4.57}, "HSE06-D3(BJ)": {"highest_filled": -5.51, "lowest_empty": -4.34}}, "dipole_e_Å": -0.37}, {"state": "the path's start", "is": "a minimum", "energy_eV": 0.0, "lengths_Å": {"Cl147–Ge12": 4.74, "Si145–Cl147": 2.06}, "bonded_neighbours_Å": {"Ge12": "Ge24 2.38, Ge28 2.39, Si11 2.41", "Si145": "Cl147 2.06, Cl146 2.07, Si15 2.39, Si11 2.40", "Cl147": "Si145 2.06"}, "loewdin_charges_e": {"Ge12": 0.18, "Si145": 0.69, "Cl147": -0.22, "mean of all atoms": 0.04}, "gap_eV": {"r²SCAN+rVV10": 0.78, "HSE06-D3(BJ)": 1.16}, "dipole_e_Å": -0.37}, {"state": "the saddle", "is": "a saddle", "energy_eV": 0.72, "lengths_Å": {"Cl147–Ge12": 2.31, "Si145–Cl147": 2.88}, "angles_deg": {"Si145–Cl147–Ge12": 82}, "imaginary_wavenumber_per_cm": 113, "bonded_neighbours_Å": {"Ge12": "Cl147 2.31, Si11 2.42, Ge28 2.43, Ge24 2.45", "Si145": "Cl146 2.05, Si11 2.34, Si15 2.38", "Cl147": "Ge12 2.31"}, "loewdin_charges_e": {"Ge12": 0.26, "Si145": 0.6, "Cl147": -0.23, "mean of all atoms": 0.04}, "gap_eV": {"r²SCAN+rVV10": 0.78, "HSE06-D3(BJ)": 1.16}, "dipole_e_Å": -0.27}, {"state": "the path's end", "is": "a minimum", "energy_eV": 0.17, "lengths_Å": {"Cl147–Ge12": 2.19, "Si145–Cl147": 4.37}, "bonded_neighbours_Å": {"Ge12": "Cl147 2.19, Ge28 2.42, Ge24 2.42, Si11 2.44", "Si145": "Cl146 2.07, Si11 2.33, Si15 2.35, Si27 2.59", "Cl147": "Ge12 2.19"}, "loewdin_charges_e": {"Ge12": 0.29, "Si145": 0.47, "Cl147": -0.26, "mean of all atoms": 0.04}, "gap_eV": {"r²SCAN+rVV10": 0.81, "HSE06-D3(BJ)": 1.19}, "dipole_e_Å": -0.36}]}, "structures": {"about": "Positions in Å of the reacting groups and the atoms that hold them, with the vacuum along +z. The slab is periodic in its plane, so two bonded atoms may be printed a cell apart. The minima and saddles are r²SCAN+rVV10's.", "the path's start": "Si11 8.40 7.95 15.29; Ge12 10.76 7.71 14.86; Si15 8.52 11.35 15.26; Ge24 11.52 5.55 14.19; Si27 7.89 9.66 13.77; Ge28 11.49 9.78 13.92; Si145 7.83 9.70 16.84; Cl146 5.79 9.53 17.18; Cl147 8.75 9.67 18.68", "the saddle": "Si11 8.36 7.86 15.11; Ge12 10.78 7.83 15.15; Si15 8.63 11.35 15.23; Ge24 11.46 5.66 14.24; Si27 7.88 9.68 13.76; Ge28 11.49 9.81 13.95; Si145 8.24 9.55 16.73; Cl146 7.38 9.49 18.59; Cl147 10.81 8.44 17.39", "the path's end": "Si11 8.55 7.84 15.22; Ge12 10.99 7.77 15.20; Si15 8.65 11.46 15.16; Ge24 11.48 5.64 14.15; Si27 7.88 9.63 13.81; Ge28 11.54 9.79 14.00; Si145 7.76 9.68 16.40; Cl146 5.77 9.55 16.98; Cl147 11.64 7.89 17.28"}, "notes_on_the_results": {"doubts": ["The search met a form of the surface 0.16 eV below the one that it began from, and energies count from the lower. A state that doesn't share that form may be too high by about as much."]}, "run_times": ["relaxations with the learned potential PET-MAD and D3(BJ) (147 atoms): 36 s on 8 vCPUs (AMD EPYC).", "r²SCAN+rVV10 relaxation in our DFT code, with the learned potential PET-MAD choosing the steps, 16 runs (147 to 149 atoms): 105 to 2,424 s each on 16 vCPUs (AMD EPYC, Intel Xeon).", "r²SCAN+rVV10 single point in our DFT code, with a search for lower electronic states, 15 runs (147 atoms): 200 to 969 s each on 16 vCPUs (AMD EPYC, AMD EPYC 9755, Intel Xeon).", "search for the step's paths with the learned potential PET-MAD and D3(BJ) (147 atoms): 782 s on 16 vCPUs (AMD EPYC).", "r²SCAN+rVV10 search for saddles and their ends in our DFT code, with the learned potential PET-MAD choosing the steps (147 atoms): 2,378 s on 16 vCPUs (AMD EPYC).", "rev-vdW-DF2 single point in our DFT code, with a search for lower electronic states (147 atoms): 777 s on 16 vCPUs (AMD EPYC).", "RPBE single point in our DFT code, with a search for lower electronic states (147 atoms): 345 s on 16 vCPUs (Intel Xeon).", "HSE06-D3(BJ) single point in our DFT code, with a search for lower electronic states (147 atoms): 2,309 s on 32 vCPUs (AMD EPYC 9755).", "rev-vdW-DF2 single points on 3 structures in our DFT code, with a search for lower electronic states (147 atoms): 436 s on 16 vCPUs (AMD EPYC).", "RPBE single points on 3 structures in our DFT code, with a search for lower electronic states (147 atoms): 290 s on 16 vCPUs (AMD EPYC).", "HSE06-D3(BJ) single points on 3 structures in our DFT code, with a search for lower electronic states (147 atoms): 5,481 s on 16 vCPUs (Intel Xeon).", "r²SCAN+rVV10 force constants by finite differences in our DFT code, 4 runs (147 atoms): 689 to 4,726 s each on 16 vCPUs (AMD EPYC, Intel Xeon).", "search for the lowest product with the learned potential PET-MAD and D3(BJ) (147 atoms): 467 s on 16 vCPUs (AMD EPYC)."]}